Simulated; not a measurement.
{"formula": "Y3Ir2Pd", "space_group": "P4/mmm", "property": "plasma frequency and Fermi velocity", "method": {"name": "r²SCAN", "program": "The DFT code and BoltzTraP2 26.3.1", "known_error": "In our tests on 28 metals, its plasma frequencies missed the measured ones by 13% in the median and were mostly too high, most of all in the magnets Fe and FeSn, at 1.7 and 2.6 times the measured."}, "notes": ["BoltzTraP2 interpolated the bands from 220 irreducible k-points. The sums over the Fermi surface are at 300 K, without spin–orbit coupling. The plasma frequency is Drude's, unscreened. All electrons are taken to have one mean free path λ, which isn't calculated. Correlations that make electrons heavier are left out.", "These are the figures of the magnetic order that is given, and can change much with that order."], "caution": "The crystal's structure or ground state is in some doubt; see the notes after the results.", "structure": {"cell": {"a": 3.403, "c": 10.59}, "sites": [["Y", "1a", 0, 0, 0], ["Y", "2g", 0, 0, 0.3257], ["Ir", "2h", 0.5, 0.5, 0.1665], ["Pd", "1d", 0.5, 0.5, 0.5]], "relaxed_in": "r²SCAN", "starting_structure": "a calculated one from the Alexandria database"}, "values": {"plasma_frequency_eV": 4.77, "rms_fermi_velocity_1e5_m_per_s": 6.86, "resistivity_times_mean_free_path_1e-16_ohm_m2": 16.3, "lowest_plasma_frequency_eV": 4.28, "highest_plasma_frequency_eV": 5.63, "resistivity_times_mean_free_path_along_best_axis_1e-16_ohm_m2": 13.6, "resistivity_times_mean_free_path_along_worst_axis_1e-16_ohm_m2": 18.1}, "ground_state": {"method": "r²SCAN", "program": "dft", "energy_above_hull_meV_per_atom": 13, "magnetic_order": "antiferromagnetic", "kind_of_order_is_decided_in_this_method": false}, "notes_on_the_results": {"notes": ["The plasma frequency is 4.28 eV in the ab plane and 5.63 along c, with a root mean square of 4.77. On their own k-mesh, these sums have 0.38 states per eV and atom at the Fermi level.", "The resistivity times λ is 18.1 × 10⁻¹⁶ Ω m² in the ab plane and 13.6 along c, with a harmonic mean of 16.3.", "The remaining notes are on the crystal's structure and ground state.", "Another structure of this formula, one from Alexandria in space group Cmmm, lies 5 meV per atom below the crystal.", "The magnetic order is undecided, since the lowest states are too close to rank with confidence. DFT often gives a metal weak moments that the real one lacks, so this one's may not be real."]}, "run_times": {"this_property": ["r²SCAN single point with band energies, 5 runs (12 atoms, 400 k-points, spin-polarised): from 37 s (bands at 56 k-points) to 2.5 min (bands at 320 k-points) on 16 vCPUs (Intel Xeon), summing to 6.3 min.", "BoltzTraP2, band interpolation and Boltzmann transport, 3 runs (12 atoms, 20 bands): from 15 s (102 irreducible k-points) to 17 s (220 irreducible k-points) on 4 vCPUs (Intel Xeon), summing to 48 s.", "Together these used 1.7 vCPU-hours."]}}